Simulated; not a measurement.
{"formula": "SmGdO2S", "space_group": "P3m1", "property": "refractive index and optical absorption", "method": {"name": "r²SCAN by independent particles, moved to HSE06's gap, without excitons, local fields, phonons or spin–orbit coupling", "program": "our DFT code", "known_error": "We have no test on magnets or with 4f electrons held in the core, and in our tests on 54 other crystals with direct gaps over 1.2 eV, it missed the refractive index measured below the gap by 3% on average."}, "notes": ["In a magnet one shift for all transitions is crude, and those within an ion's own shell, which colour many such crystals, are missing. The 4f electrons of Sm are held in the core, so every transition from or to them is missing, and the real crystal can absorb light below these onsets. r²SCAN misplaces the f levels of Gd, so the transitions from or to them are unreliable.", "Spin–orbit coupling, which is left out, may lower the onsets.", "The remaining notes are on the crystal's structure and ground state.", "Sm is calculated as trivalent, with its 4f electrons held in the core, so their moment and levels are left out. Its PAW file is pslibrary's, regenerated with an added f projector that was set by agreement with VASP.", "Sm's empty 4f level may really lie below the conduction band, and narrow the gap.", "The gap in r²SCAN is usually too narrow, unless a real 4f level lies inside it.", "r²SCAN can choose the wrong magnetic order, or give one to a crystal that really has none."], "values": {"refractive_index_at_long_wavelengths": 2.18, "electronic_permittivity": 4.77, "refractive_index_at_589_nm": 2.24, "birefringence_at_long_wavelengths": 0.004, "birefringence_at_589_nm": 0.003, "abbe_number": 28, "onset_of_direct_absorption_at_1_per_μm_eV": 4.6, "onset_above_band_gap_eV": 0.57, "onset_of_direct_absorption_at_10_per_μm_eV": 5.08, "direct_absorption_at_589_nm_per_μm": 0, "efficiency_of_an_ideal_solar_cell_0.5_μm_thick_by_direct_absorption_percent": 0.0}, "structure": {"cell": {"a": 3.877, "c": 6.702}, "sites": [["Sm", "1a", 0, 0, 0], ["Gd", "1b", "1/3", "2/3", 0.4367], ["O", "1a", 0, 0, 0.3496], ["O", "1b", "1/3", "2/3", 0.092], ["S", "1c", "2/3", "1/3", 0.7164]], "relaxed_in": "r²SCAN", "starting_structure": "a calculated one from the Open Quantum Materials Database"}, "ground_state": {"method": "r²SCAN", "program": "our DFT code", "energy_above_hull_meV_per_atom": 1, "magnetic_order_without_the_4f_moments_of_Sm": "antiferromagnetic"}, "notes_on_the_results": {"notes": ["Every transition is moved up by 0.78 eV, which makes the least direct gap 4.21 eV, as in HSE06. The band gap in HSE06 is 4.03 eV, and without phonons nothing is absorbed between the two.", "The transition across r²SCAN's least direct gap is forbidden or nearly so: its Kane energy 2|p|²/m is under 0.01 eV. The first transition at that point whose mean Kane energy is 1 eV or more lies 1.71 eV higher.", "Direct absorption that is under 1 per μm, but can still matter in a thick piece, begins at the least direct gap of 4.21 eV.", "Some polarisation reaches 1 per μm at 4.56 eV, and at 4.68 eV all of them do, a spread of 0.12 eV. By axis, it is first reached at 4.66 eV across c and 4.56 eV along c.", "Up to 11 eV, the mean ε₂, smoothed by 0.1 eV, has a peak of 9.7 at 8.6 eV.", "The onsets share the error of HSE06's gap. In our tests on crystals other than halides to which it gave 4 to 6 eV, HSE06 missed 14 measured band gaps by 0.4 eV on average, nearly always too narrow, and 28 edges of absorption by as much, either way."]}, "run_times": {"this_property": ["Our DFT code, HSE06 single point with band energies (20 atoms, 18 k-points, bands at 5 k-points, spin-polarised): 12 min on 16 vCPUs (Intel Xeon).", "Our DFT code, r²SCAN single point with independent-particle optics (20 atoms, 144 k-points, 232 bands, k·p interpolation between the k-points, spin-polarised): 5.0 min on 16 vCPUs (Intel Xeon).", "Our DFT code, r²SCAN single point with independent-particle optics (20 atoms, 144 k-points, 1 k-point for the optics, 103 empty bands, spin-polarised): 75 s on 16 vCPUs (Intel Xeon).", "Together these used 4.9 vCPU-hours."]}}